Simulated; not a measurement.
{"formula": "YPd3In2", "space_group": "P-3m1", "property": "plasma frequency and Fermi velocity", "method": {"name": "r²SCAN", "program": "The DFT code and BoltzTraP2 26.3.1", "known_error": "In our tests on 28 metals, its plasma frequencies missed the measured ones by 13% in the median and were mostly too high, most of all in the magnets Fe and FeSn, at 1.7 and 2.6 times the measured."}, "notes": ["BoltzTraP2 interpolated the bands from 303 irreducible k-points. The sums over the Fermi surface are at 300 K, without spin–orbit coupling. The plasma frequency is Drude's, unscreened. All electrons are taken to have one mean free path λ, which isn't calculated. Correlations that make electrons heavier are left out."], "caution": "The crystal's structure or ground state is in some doubt; see the notes after the results.", "values": {"plasma_frequency_eV": 5.0, "rms_fermi_velocity_1e5_m_per_s": 6.46, "resistivity_times_mean_free_path_1e-16_ohm_m2": 13.5, "lowest_plasma_frequency_eV": 3.99, "highest_plasma_frequency_eV": 5.43, "resistivity_times_mean_free_path_along_best_axis_1e-16_ohm_m2": 11.6, "resistivity_times_mean_free_path_along_worst_axis_1e-16_ohm_m2": 20.2}, "structure": {"cell": {"a": 4.718, "c": 11.618}, "sites": [["Y", "2d", "1/3", "2/3", 0.1701], ["Pd", "2c", 0, 0, 0.2665], ["Pd", "2d", "1/3", "2/3", 0.4246], ["Pd", "2d", "1/3", "2/3", 0.9181], ["In", "1a", 0, 0, 0], ["In", "1b", 0, 0, 0.5], ["In", "2d", "1/3", "2/3", 0.6671]], "relaxed_in": "r²SCAN", "starting_structure": "a calculated one from the Alexandria database"}, "ground_state": {"method": "r²SCAN", "program": "dft", "energy_above_hull_meV_per_atom": 23, "magnetic_order": "none"}, "notes_on_the_results": {"notes": ["The plasma frequency is 5.43 eV in the ab plane and 3.99 along c, with a root mean square of 5.00. On their own k-mesh, these sums have 0.43 states per eV and atom at the Fermi level.", "The resistivity times λ is 11.6 × 10⁻¹⁶ Ω m² in the ab plane and 20.2 along c, with a harmonic mean of 13.5.", "The remaining notes are on the crystal's structure and ground state.", "The crystal lies 23 meV per atom above another structure of this formula, one built by analogy with a form of CePd₃In₂, in space group Pnma."]}, "run_times": {"this_property": ["r²SCAN single point with band energies, 5 runs (12 atoms, 243 k-points): from 8 s (bands at 50 k-points) to 20 s (bands at 320 k-points) on 16 vCPUs, summing to 71 s.", "BoltzTraP2, band interpolation and Boltzmann transport, 3 runs (12 atoms, 7 bands): from 6 s (119 irreducible k-points) to 7 s (303 irreducible k-points) on 4 vCPUs (Intel Xeon), summing to 20 s.", "Together these used 20 vCPU-minutes."]}}